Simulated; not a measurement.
{"formula": "K3ZnF6", "space_group": "P-1", "property": "magnetic ground state among collinear orders", "method": {"name": "r²SCAN", "program": "dft", "known_error": "On oxides and halides that come out as metals without a U in our tests, it told rightly whether a magnet has a net moment or is an antiferromagnet in 25 of 44, and gave moments to 32 of 38 that have no magnetic order. Its competing phases and elements may have used any of our builds. Put on one zero, their energies agreed within 0.13 meV per atom in nine of ten, but about one magnetic run in fifty ended in another state."}, "notes": ["The moments are spins alone, and a site's is that within a sphere whose radius is about 0.4 of its atom's shortest bond.", "A label such as F1 counts that element's sites, in the structure's order.", "Without a U, r²SCAN can turn an insulating oxide or halide with moments into a metal.", "r²SCAN can give a metal moments that are too large, or that the real one lacks, and can choose the wrong order."], "caution": "Some of these results are doubtful; see the notes after them.", "values": {"magnetic_order": "ferromagnetic", "kind_of_order_is_decided_in_this_method": false, "net_moment_μB_per_formula_unit": 1.0, "magnetisation_T": 0.072, "site_moments_μB": {"Zn": 0.31, "F1": 0.19, "F2": 0.12, "F3": 0.04}, "spin_polarisation_at_fermi_level_percent": -100, "whole_band_gap_of_the_insulating_spin_eV": 6.83, "list_of_orders": [{"order": "parallel spins", "energy_meV_per_magnetic_atom": 0}, {"order": "spins opposed in none of the Zn–Zn pairs at 5.75 Å, all at 6.02 Å and all at 6.25 Å", "energy_meV_per_magnetic_atom": 0.8}, {"order": "spins opposed in all of the Zn–Zn pairs at 5.75 Å, none at 6.02 Å and none at 6.25 Å", "energy_meV_per_magnetic_atom": 1.4}, {"order": "spins opposed in all of the Zn–Zn pairs at 5.75 Å, all at 6.02 Å and all at 6.25 Å", "energy_meV_per_magnetic_atom": 1.9}]}, "structure": {"cell": {"a": 5.753, "b": 6.175, "c": 6.246, "alpha": 60.6, "beta": 63.29, "gamma": 60.49}, "sites": [["K", "1a", 0, 0, 0], ["K", "2i", 0.2448, 0.2276, 0.2706], ["Zn", "1h", 0.5, 0.5, 0.5], ["F", "2i", 0.214, 0.6276, 0.3601], ["F", "2i", 0.335, 0.2509, 0.7993], ["F", "2i", 0.2825, 0.7744, 0.6718]], "relaxed_in": "r²SCAN", "starting_structure": "a calculated one from the Alexandria database"}, "ground_state": {"method": "r²SCAN", "program": "dft", "energy_above_hull_meV_per_atom": 11}, "notes_on_the_results": {"notes": ["By their coarse meshes of k-points, the list's energies can be several meV off.", "The polarisation is averaged over about 0.1 eV, and is negative since it favours the minority spin.", "Another structure of this formula, one built by analogy with a form of K₃GaF₆, in space group I4/m, lies 9 meV per atom below the crystal.", "The magnetic order is undecided, since the lowest states are too close to rank with confidence. One of them has opposed spins and no net moment, and the values are for another.", "This is the lowest state found from 13 collinear starts. The list's distances and energies, per Zn, are from rougher runs with fewer k-points, on the structure relaxed from parallel spins. With the full k-points, and relaxed only where that promised a gain, the best other state lies 0.8 meV per Zn higher. The list leaves out further states, from +2.0 up.", "It is a half-metal, with its gap in the majority spin."]}}